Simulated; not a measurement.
{"formula": "Li4Pt3Si", "space_group": "R32", "property": "Bader charges", "method": {"name": "r²SCAN, with Bader's analysis of the density", "program": "our DFT code", "known_error": "In our tests on over 100 crystals, our DFT code's and VASP's mean charges of an element differed by 0.01 e in the median, and by about 0.3 e at most, in perchlorates, where our DFT code's match a calculation with all the electrons."}, "notes": ["Sites are numbered by element in the order of the structure's list, and are given only where an element's atoms differ by 0.05 e or more.", "A Bader charge is not an oxidation state: in a salt it's usually smaller, and in an alloy it also counts how the atoms share the space.", "Our own script averages the atoms' charges, and gives any maximum of the density on a bond between two like atoms of a non-metal or metalloid to those atoms.", "Electrons between the atoms, as in an electride, count as an atom's unless the density has a maximum there.", "The values leave out spin–orbit coupling."], "values": {"mean_charges_e": {"Li": 0.86, "Pt": -1.59, "Si": 1.32}, "charges_of_unlike_sites_e": {"Pt1": -1.67, "Pt2": -1.51}, "mean_basin_volumes_Å3": {"Li": 3.5, "Pt": 30.1, "Si": 9.4}}, "structure": {"cell": {"a": 6.939, "c": 16.32}, "sites": [["Li", "6c", 0, 0, 0.2257], ["Li", "18f", 0.022, 0.2613, 0.9186], ["Pt", "9d", 0.6081, 0, 0], ["Pt", "9e", 0.7387, 0, 0.5], ["Si", "6c", 0, 0, 0.3979]], "relaxed_in": "r²SCAN", "starting_structure": "a calculated one from the Materials Project"}, "ground_state": {"method": "r²SCAN", "program": "our DFT code", "energy_above_hull_meV_per_atom": 0, "magnetic_order": "none"}, "run_times": {"this_property": ["Our DFT code, r²SCAN single point with Bader charges (16 atoms, 432 k-points): 22 s on 16 vCPUs (AMD EPYC)."]}}